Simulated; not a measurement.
{"formula": "FeTaTe3", "space_group": "P2_1/m", "property": "magnetic ground state among collinear orders", "method": {"name": "r²SCAN+rVV10", "program": "dft", "known_error": "On insulators without a U in our tests, it told rightly whether a magnet has a net moment or is an antiferromagnet in 124 of 135, missed measured ordered moments by 0.4 μB on average, and gave an order to 9 of 22 that really have none."}, "notes": ["The moments are spins alone, and a site's is that within a sphere whose radius is about 0.4 of its atom's shortest bond.", "The values with spin–orbit coupling rest on a further run, with no atom moved and the spins started along c. All the others leave it out.", "r²SCAN's large moments can open a gap in a chalcogenide or pnictide of Fe, Co or Ni that is really a metal, as FeSe is, though a real gap may also be over twice as wide."], "caution": "Some of these results are doubtful; see the notes after them.", "values": {"magnetic_order": "antiferromagnetic", "kind_of_order_is_decided_in_this_method": true, "net_moment_μB_per_formula_unit": 0.0, "site_moments_μB": {"Fe": [2.78, -2.78], "Ta": [0.34, -0.34]}, "with_spin_orbit": {"sizes_of_spin_moments_μB": {"Fe": 2.78, "Ta": 0.33}}, "without_it_on_the_same_k_points": {"sizes_of_spin_moments_μB": {"Fe": 2.79, "Ta": 0.34}}, "list_of_orders": [{"order": "the ground state's order (spins opposed in all of the Fe–Fe pairs at 2.95 Å, all at 6.80 Å and all at 8.38 Å)", "energy_meV_per_magnetic_atom": -137}, {"order": "spins opposed in all of the Fe–Fe pairs at 2.95 Å, none at 6.80 Å and all at 8.38 Å", "energy_meV_per_magnetic_atom": -135}, {"order": "spins opposed in all of the Fe–Fe pairs at 2.95 Å, none at 6.80 Å and none at 8.38 Å", "energy_meV_per_magnetic_atom": -134}, {"order": "spins opposed in all of the Fe–Fe pairs at 2.95 Å, all at 6.80 Å and none at 8.38 Å", "energy_meV_per_magnetic_atom": -134}, {"order": "parallel spins on Fe with Ta opposed", "energy_meV_per_magnetic_atom": 0}]}, "structure": {"cell": {"a": 7.623, "b": 3.691, "c": 10.413, "beta": 114.04}, "sites": [["Fe", "2e", 0.0339, 0.25, 0.402], ["Ta", "2e", 0.9609, 0.25, 0.8009], ["Te", "2e", 0.2287, 0.25, 0.6782], ["Te", "2e", 0.3237, 0.25, 0.3385], ["Te", "2e", 0.7864, 0.25, 0.0006]], "relaxed_in": "r²SCAN+rVV10", "starting_structure": "a calculated one from the Materials Project"}, "ground_state": {"method": "r²SCAN+rVV10", "program": "dft", "energy_above_hull_meV_per_atom": 0}, "notes_on_the_results": {"notes": ["By their coarse meshes of k-points, the list's energies can be several meV off.", "Spins are opposed in all of the Fe–Fe pairs at 2.95 Å and in none at 3.69 Å. The spins form alternating (1 0 −2) layers, 2.3 to 2.7 Å apart.", "This is the lowest state found from 23 collinear starts. The list's distances and energies, per Fe, are from rougher runs with fewer k-points, on one structure close to the final one. With the two compared states relaxed and with the full k-points, this state lies 91 meV per Fe below the state whose large Fe spins are parallel. The list leaves out further states, from −106 up."]}}